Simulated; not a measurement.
{"material": "amorphous Tm₀.₉Mg₀.₁O₁.₄₅ on 4H-SiC", "family": "amorphous insulators on GaN and silicon carbide", "design": {"channel": "4H-SiC", "host": "Tm", "guest": "Mg", "share": 0.1, "nitrogen": 0}, "what": "one periodic stack of amorphous Tm₀.₉Mg₀.₁O₁.₄₅ and 4H-SiC(0001), with two interfaces", "formula": "Mg4Tm34C120H24O67Si120", "method": "Quenched from the melt with the learned potential PET-MAD, and partly relaxed in r²SCAN (our DFT code) with the channel's inner planes held. The barriers use this stack's line-up, HSE06 edges for the channel, and dielectric-dependent PBE0 edges for the vibrating glass. The channel is two mirrored halves, whose backs are capped with hydrogen and face each other across a gap.", "check_against_measurements": {"summary": "Barriers for holes were compared with 18 photoemission values from three groups, mostly of simple oxides on GaN. A change of insulator within one group's values was 0.63 eV off, against 1.03 eV for predicting no change, but among the metal oxides alone it was hardly better than predicting no change. Barriers for electrons failed the same check (1.6 eV off, no better than no change), and oxynitrides, the interface's own dipole and the other properties are unchecked.", "properties": {"barrier for holes": {"bar": "missed, with an error in a change of 0.63 eV, where 0.5 was allowed and predicting no change gives 1.03", "least_change_taken_as_resolved": "0.65 eV"}}, "failed": {"barrier for electrons": "an error in a change of 1.63 eV, against a bar of 0.50 and 1.60 for predicting no change"}}, "known_limit": "Against 12 measured cases on GaN and SiC, ten of this method's conduction edges were within about 0.8 eV, as often high as low. MgO's was about 3 eV too low, and that of an oxide of Al and Ti 1.5 eV too high. So a change in the barrier for electrons between insulators was no better than predicting none. Where our DFT code holds a lanthanide's 4f shell in the core, it uses pslibrary's PAW files with an added f projector. That projector was set by agreement with VASP, so a repeat in VASP isn't wholly independent.", "caveats": ["The learned potential treated Tm as Lu. DFT has Tm with its 4f shell in the core, so the edges leave out any 4f levels.", "By our own rule, a cell is partly crystallised if its cations' strongest Bragg peak is over half a perfect crystal's. Glassy ones have 0.15 to 0.4 of it, and some lie between.", "The hybrid's gaps of these glasses can miss those of real films by about 2 eV either way. Silica's is 9.9 eV against a measured 8.9 (Afanas'ev and Stesmans, 2000), and MgO's barriers on GaN are 2.3 eV for holes and 0.1 for electrons, against a measured 1.2 and 2.8 (Supardan and colleagues, 2019)."], "quench_ps": 13.8, "partly_crystallised": false, "strongest_bragg_peak_of_the_cations": 0.316, "barriers_ev": {"electrons": -0.132, "holes": 2.751}, "r2scan_gap_at_one_k_point_ev": 2.253, "largest_force_left_ev_angstrom": 0.108, "structure_from_learned_potential": {"lattice_angstrom": [[9.228, 5.328, 0.0], [-9.228, 5.328, 0.0], [0.0, 0.0, 44.517]], "sites_fractional": [["Si", 0.0059, 0.5039, 0.6174], ["Si", 0.1708, 0.8357, 0.6177], ["Si", 0.0049, 0.0045, 0.6142], ["Si", 0.1699, 0.3337, 0.6147], ["Si", 0.3399, 0.6718, 0.6159], ["Si", 0.3397, 0.1705, 0.6171], ["Si", 0.5028, 0.5018, 0.615], ["Si", 0.6696, 0.8348, 0.6136], ["Si", 0.5044, 0.0026, 0.6169], ["Si", 0.6719, 0.3386, 0.616], ["Si", 0.8389, 0.6735, 0.6154], ["Si", 0.8334, 0.1657, 0.6171], ["C", 0.1701, 0.6692, 0.6024], ["C", 0.3369, 0.002, 0.6031], ["C", 0.1732, 0.1694, 0.601], ["C", 0.3362, 0.5024, 0.6015], ["C", 0.5039, 0.8377, 0.6011], ["C", 0.5042, 0.3358, 0.6017], ["C", 0.67, 0.6675, 0.601], ["C", 0.8365, 0.0031, 0.601], ["C", 0.6698, 0.1698, 0.6024], ["C", 0.8391, 0.5048, 0.6025], ["C", 0.0052, 0.8367, 0.6016], ["C", 0.0009, 0.3343, 0.6029], ["Si", 0.1669, 0.6671, 0.5596], ["Si", 0.3337, 0.0002, 0.5598], ["Si", 0.1683, 0.1671, 0.5589], ["Si", 0.3337, 0.5004, 0.559], ["Si", 0.5002, 0.8344, 0.5589], ["Si", 0.5004, 0.3333, 0.5592], ["Si", 0.6672, 0.6664, 0.5587], ["Si", 0.8338, 0.001, 0.5588], ["Si", 0.6671, 0.167, 0.5595], ["Si", 0.8345, 0.5009, 0.5595], ["Si", 0.0011, 0.8337, 0.5591], ["Si", 0.9996, 0.3335, 0.5596], ["C", 0.1667, 0.5, 0.545], ["C", 0.3333, 0.8333, 0.545], ["C", 0.1667, 1.0, 0.545], ["C", 0.3333, 0.3333, 0.545], ["C", 0.5, 0.6667, 0.545], ["C", 0.5, 0.1667, 0.545], ["C", 0.6667, 0.5, 0.545], ["C", 0.8333, 0.8333, 0.545], ["C", 0.6667, 1.0, 0.545], ["C", 0.8333, 0.3333, 0.545], ["C", 0.0, 0.6667, 0.545], ["C", 0.0, 0.1667, 0.545], ["Si", 0.1667, 0.5, 0.5025], ["Si", 0.3333, 0.8333, 0.5025], ["Si", 0.1667, 1.0, 0.5025], ["Si", 0.3333, 0.3333, 0.5025], ["Si", 0.5, 0.6667, 0.5025], ["Si", 0.5, 0.1667, 0.5025], ["Si", 0.6667, 0.5, 0.5025], ["Si", 0.8333, 0.8333, 0.5025], ["Si", 0.6667, 1.0, 0.5025], ["Si", 0.8333, 0.3333, 0.5025], ["Si", 0.0, 0.6667, 0.5025], ["Si", 0.0, 0.1667, 0.5025], ["C", 0.1667, 0.6667, 0.4883], ["C", 0.3333, 0.0, 0.4883], ["C", 0.1667, 0.1667, 0.4883], ["C", 0.3333, 0.5, 0.4883], ["C", 0.5, 0.8333, 0.4883], ["C", 0.5, 0.3333, 0.4883], ["C", 0.6667, 0.6667, 0.4883], ["C", 0.8333, 0.0, 0.4883], ["C", 0.6667, 0.1667, 0.4883], ["C", 0.8333, 0.5, 0.4883], ["C", 0.0, 0.8333, 0.4883], ["C", 0.0, 0.3333, 0.4883], ["Si", 0.1667, 0.6667, 0.4459], ["Si", 0.3333, 0.0, 0.4459], ["Si", 0.1667, 0.1667, 0.4459], ["Si", 0.3333, 0.5, 0.4459], ["Si", 0.5, 0.8333, 0.4459], ["Si", 0.5, 0.3333, 0.4459], ["Si", 0.6667, 0.6667, 0.4459], ["Si", 0.8333, 0.0, 0.4459], ["Si", 0.6667, 0.1667, 0.4459], ["Si", 0.8333, 0.5, 0.4459], ["Si", 0.0, 0.8333, 0.4459], ["Si", 0.0, 0.3333, 0.4459], ["C", 1.0, 0.5, 0.4319], ["C", 0.1667, 0.8333, 0.4319], ["C", 0.0, 0.0, 0.4319], ["C", 0.1667, 0.3333, 0.4319], ["C", 0.3333, 0.6667, 0.4319], ["C", 0.3333, 0.1667, 0.4319], ["C", 0.5, 0.5, 0.4319], ["C", 0.6667, 0.8333, 0.4319], ["C", 0.5, 1.0, 0.4319], ["C", 0.6667, 0.3333, 0.4319], ["C", 0.8333, 0.6667, 0.4319], ["C", 0.8333, 0.1667, 0.4319], ["Si", 1.0, 0.5, 0.3894], ["Si", 0.1667, 0.8333, 0.3894], ["Si", 0.0, 0.0, 0.3894], ["Si", 0.1667, 0.3333, 0.3894], ["Si", 0.3333, 0.6667, 0.3894], ["Si", 0.3333, 0.1667, 0.3894], ["Si", 0.5, 0.5, 0.3894], ["Si", 0.6667, 0.8333, 0.3894], ["Si", 0.5, 1.0, 0.3894], ["Si", 0.6667, 0.3333, 0.3894], ["Si", 0.8333, 0.6667, 0.3894], ["Si", 0.8333, 0.1667, 0.3894], ["C", 0.1667, 0.6667, 0.3752], ["C", 0.3333, 0.0, 0.3752], ["C", 0.1667, 0.1667, 0.3752], ["C", 0.3333, 0.5, 0.3752], ["C", 0.5, 0.8333, 0.3752], ["C", 0.5, 0.3333, 0.3752], ["C", 0.6667, 0.6667, 0.3752], ["C", 0.8333, 0.0, 0.3752], ["C", 0.6667, 0.1667, 0.3752], ["C", 0.8333, 0.5, 0.3752], ["C", 0.0, 0.8333, 0.3752], ["C", 0.0, 0.3333, 0.3752], ["H", 0.1667, 0.6667, 0.3512], ["H", 0.3333, 0.0, 0.3512], ["H", 0.1667, 0.1667, 0.3512], ["H", 0.3333, 0.5, 0.3512], ["H", 0.5, 0.8333, 0.3512], ["H", 0.5, 0.3333, 0.3512], ["H", 0.6667, 0.6667, 0.3512], ["H", 0.8333, 0.0, 0.3512], ["H", 0.6667, 0.1667, 0.3512], ["H", 0.8333, 0.5, 0.3512], ["H", 0.0, 0.8333, 0.3512], ["H", 0.0, 0.3333, 0.3512], ["Si", 0.9965, 0.5028, 0.9994], ["Si", 0.1635, 0.8354, 0.0006], ["Si", 0.9975, 0.0009, 0.999], ["Si", 0.1616, 0.3317, 0.0006], ["Si", 0.3283, 0.6694, 0.9988], ["Si", 0.3285, 0.166, 0.9996], ["Si", 0.4927, 0.4977, 0.9991], ["Si", 0.6621, 0.8325, 0.9986], ["Si", 0.4966, 0.0002, 0.9996], ["Si", 0.6631, 0.3315, 0.9998], ["Si", 0.8296, 0.6664, 0.9999], ["Si", 0.8319, 0.1671, 0.9994], ["C", 0.1636, 0.6682, 0.0139], ["C", 0.3311, 0.0012, 0.0142], ["C", 0.1635, 0.1663, 0.0142], ["C", 0.3291, 0.5014, 0.0133], ["C", 0.4968, 0.8333, 0.0135], ["C", 0.4963, 0.3333, 0.0137], ["C", 0.6614, 0.6652, 0.013], ["C", 0.8297, 0.9989, 0.0132], ["C", 0.6647, 0.1659, 0.0137], ["C", 0.8292, 0.4998, 0.0138], ["C", 0.9959, 0.8334, 0.0141], ["C", 0.9966, 0.3346, 0.014], ["Si", 0.1663, 0.6668, 0.0564], ["Si", 0.3331, 0.0003, 0.0565], ["Si", 0.1661, 0.1663, 0.0565], ["Si", 0.3328, 0.5005, 0.0562], ["Si", 0.4995, 0.8333, 0.0562], ["Si", 0.4994, 0.3335, 0.0563], ["Si", 0.6657, 0.6664, 0.0561], ["Si", 0.8326, 0.9997, 0.056], ["Si", 0.6664, 0.1664, 0.0563], ["Si", 0.8327, 0.5, 0.0564], ["Si", 0.9992, 0.8334, 0.0564], ["Si", 0.9993, 0.3335, 0.0564], ["C", 0.1667, 0.5, 0.0706], ["C", 0.3333, 0.8333, 0.0706], ["C", 0.1667, 1.0, 0.0706], ["C", 0.3333, 0.3333, 0.0706], ["C", 0.5, 0.6667, 0.0706], ["C", 0.5, 0.1667, 0.0706], ["C", 0.6667, 0.5, 0.0706], ["C", 0.8333, 0.8333, 0.0706], ["C", 0.6667, 1.0, 0.0706], ["C", 0.8333, 0.3333, 0.0706], ["C", 0.0, 0.6667, 0.0706], ["C", 0.0, 0.1667, 0.0706], ["Si", 0.1667, 0.5, 0.1131], ["Si", 0.3333, 0.8333, 0.1131], ["Si", 0.1667, 1.0, 0.1131], ["Si", 0.3333, 0.3333, 0.1131], ["Si", 0.5, 0.6667, 0.1131], ["Si", 0.5, 0.1667, 0.1131], ["Si", 0.6667, 0.5, 0.1131], ["Si", 0.8333, 0.8333, 0.1131], ["Si", 0.6667, 1.0, 0.1131], ["Si", 0.8333, 0.3333, 0.1131], ["Si", 0.0, 0.6667, 0.1131], ["Si", 0.0, 0.1667, 0.1131], ["C", 0.1667, 0.6667, 0.1273], ["C", 0.3333, 0.0, 0.1273], ["C", 0.1667, 0.1667, 0.1273], ["C", 0.3333, 0.5, 0.1273], ["C", 0.5, 0.8333, 0.1273], ["C", 0.5, 0.3333, 0.1273], ["C", 0.6667, 0.6667, 0.1273], ["C", 0.8333, 0.0, 0.1273], ["C", 0.6667, 0.1667, 0.1273], ["C", 0.8333, 0.5, 0.1273], ["C", 0.0, 0.8333, 0.1273], ["C", 0.0, 0.3333, 0.1273], ["Si", 0.1667, 0.6667, 0.1697], ["Si", 0.3333, 0.0, 0.1697], ["Si", 0.1667, 0.1667, 0.1697], ["Si", 0.3333, 0.5, 0.1697], ["Si", 0.5, 0.8333, 0.1697], ["Si", 0.5, 0.3333, 0.1697], ["Si", 0.6667, 0.6667, 0.1697], ["Si", 0.8333, 0.0, 0.1697], ["Si", 0.6667, 0.1667, 0.1697], ["Si", 0.8333, 0.5, 0.1697], ["Si", 0.0, 0.8333, 0.1697], ["Si", 0.0, 0.3333, 0.1697], ["C", 1.0, 0.5, 0.1837], ["C", 0.1667, 0.8333, 0.1837], ["C", 0.0, 0.0, 0.1837], ["C", 0.1667, 0.3333, 0.1837], ["C", 0.3333, 0.6667, 0.1837], ["C", 0.3333, 0.1667, 0.1837], ["C", 0.5, 0.5, 0.1837], ["C", 0.6667, 0.8333, 0.1837], ["C", 0.5, 1.0, 0.1837], ["C", 0.6667, 0.3333, 0.1837], ["C", 0.8333, 0.6667, 0.1837], ["C", 0.8333, 0.1667, 0.1837], ["Si", 1.0, 0.5, 0.2262], ["Si", 0.1667, 0.8333, 0.2262], ["Si", 0.0, 0.0, 0.2262], ["Si", 0.1667, 0.3333, 0.2262], ["Si", 0.3333, 0.6667, 0.2262], ["Si", 0.3333, 0.1667, 0.2262], ["Si", 0.5, 0.5, 0.2262], ["Si", 0.6667, 0.8333, 0.2262], ["Si", 0.5, 1.0, 0.2262], ["Si", 0.6667, 0.3333, 0.2262], ["Si", 0.8333, 0.6667, 0.2262], ["Si", 0.8333, 0.1667, 0.2262], ["C", 0.1667, 0.6667, 0.2404], ["C", 0.3333, 0.0, 0.2404], ["C", 0.1667, 0.1667, 0.2404], ["C", 0.3333, 0.5, 0.2404], ["C", 0.5, 0.8333, 0.2404], ["C", 0.5, 0.3333, 0.2404], ["C", 0.6667, 0.6667, 0.2404], ["C", 0.8333, 0.0, 0.2404], ["C", 0.6667, 0.1667, 0.2404], ["C", 0.8333, 0.5, 0.2404], ["C", 0.0, 0.8333, 0.2404], ["C", 0.0, 0.3333, 0.2404], ["H", 0.1667, 0.6667, 0.2644], ["H", 0.3333, 0.0, 0.2644], ["H", 0.1667, 0.1667, 0.2644], ["H", 0.3333, 0.5, 0.2644], ["H", 0.5, 0.8333, 0.2644], ["H", 0.5, 0.3333, 0.2644], ["H", 0.6667, 0.6667, 0.2644], ["H", 0.8333, 0.0, 0.2644], ["H", 0.6667, 0.1667, 0.2644], ["H", 0.8333, 0.5, 0.2644], ["H", 0.0, 0.8333, 0.2644], ["H", 0.0, 0.3333, 0.2644], ["O", 0.6419, 0.126, 0.8476], ["Tm", 0.7464, 0.7904, 0.7385], ["Tm", 0.0122, 0.3601, 0.936], ["O", 0.3294, 0.169, 0.9628], ["Tm", 0.8477, 0.5256, 0.683], ["Mg", 0.4826, 0.9471, 0.871], ["O", 0.0002, 0.9997, 0.9626], ["Tm", 0.4656, 0.8559, 0.7505], ["O", 0.1627, 0.8415, 0.9638], ["O", 0.7885, 0.0119, 0.7644], ["O", 0.7059, 0.6134, 0.7744], ["Tm", 0.0026, 0.1743, 0.682], ["O", 0.8019, 0.5087, 0.8985], ["O", 0.8399, 0.1701, 0.9624], ["O", 0.1832, 0.1546, 0.8896], ["O", 0.8263, 0.1501, 0.6545], ["O", 0.1333, 0.8115, 0.902], ["O", 0.4785, 0.3065, 0.911], ["O", 0.0206, 0.7026, 0.7082], ["O", 0.6795, 0.3474, 0.6532], ["Tm", 0.6508, 0.9524, 0.6838], ["O", 0.4813, 0.4932, 0.9615], ["O", 0.7072, 0.6084, 0.7088], ["Tm", 0.8798, 0.7945, 0.8045], ["O", 0.9785, 0.886, 0.7593], ["O", 0.1799, 0.2467, 0.7671], ["O", 0.6492, 0.6905, 0.829], ["Tm", 0.9907, 0.8341, 0.9354], ["O", 0.6961, 0.4446, 0.8391], ["Mg", 0.492, 0.1659, 0.9406], ["O", 0.1532, 0.1077, 0.709], ["O", 0.3284, 0.6808, 0.9617], ["Mg", 0.6597, 0.6705, 0.6719], ["O", 0.5846, 0.0596, 0.7182], ["O", 0.828, 0.6661, 0.9626], ["O", 0.0091, 0.5102, 0.6551], ["O", 0.0202, 0.7028, 0.8042], ["O", 0.5669, 0.7874, 0.7169], ["Tm", 0.4597, 0.0879, 0.8074], ["Tm", 0.042, 0.8954, 0.6848], ["Tm", 0.5344, 0.1859, 0.6837], ["O", 0.3169, 0.7074, 0.8535], ["O", 0.2628, 0.721, 0.7309], ["Tm", 0.7432, 0.0033, 0.9276], ["O", 0.667, 0.8266, 0.65], ["O", 0.5971, 0.6036, 0.9032], ["O", 0.1564, 0.3249, 0.9637], ["O", 0.7573, 0.2573, 0.7883], ["O", 0.4903, 0.0028, 0.9627], ["O", 0.7416, 0.3567, 0.7157], ["Tm", 0.3399, 0.3603, 0.682], ["O", 0.167, 0.8343, 0.6547], ["O", 0.0102, 0.013, 0.6506], ["Tm", 0.6652, 0.4901, 0.9339], ["O", 0.5263, 0.8562, 0.9069], ["Tm", 0.6343, 0.4398, 0.7417], ["Tm", 0.1298, 0.7609, 0.8548], ["O", 0.8634, 0.2224, 0.9011], ["Tm", 0.101, 0.7491, 0.7557], ["Tm", 0.3017, 0.1514, 0.7478], ["O", 0.839, 0.6845, 0.6529], ["Tm", 0.9846, 0.0033, 0.8703], ["Tm", 0.2027, 0.6475, 0.6851], ["Tm", 0.1876, 0.4827, 0.8614], ["Tm", 0.7828, 0.212, 0.7426], ["O", 0.2486, 0.4754, 0.7039], ["O", 0.4508, 0.2923, 0.714], ["Tm", 0.1679, 0.2433, 0.8136], ["O", 0.5043, 0.5042, 0.6521], ["O", 0.5166, 0.0118, 0.6542], ["Tm", 0.4582, 0.7059, 0.818], ["O", 0.0044, 0.5162, 0.8555], ["O", 0.2258, 0.4545, 0.9079], ["O", 0.6529, 0.8277, 0.9615], ["O", 0.4943, 0.2898, 0.7756], ["O", 0.0211, 0.3217, 0.8229], ["O", 0.9458, 0.803, 0.8534], ["O", 0.3331, 0.464, 0.8283], ["Tm", 0.7926, 0.3395, 0.8717], ["O", 0.9752, 0.245, 0.7249], ["Tm", 0.5351, 0.4476, 0.8116], ["Tm", 0.315, 0.8472, 0.9314], ["Tm", 0.9357, 0.4625, 0.8063], ["Tm", 0.7373, 0.6277, 0.8686], ["Tm", 0.2057, 0.4818, 0.7493], ["O", 0.0331, 0.513, 0.764], ["Tm", 0.3716, 0.1576, 0.8741], ["O", 0.8569, 0.9055, 0.9066], ["O", 0.3961, 0.6424, 0.7737], ["O", 0.4324, 0.0407, 0.9044], ["Tm", 0.2872, 0.2969, 0.93], ["O", 0.6536, 0.3234, 0.9631], ["O", 0.3162, 0.9698, 0.7669], ["Mg", 0.9907, 0.0824, 0.7449], ["O", 0.9945, 0.5051, 0.963], ["O", 0.1682, 0.3216, 0.6514], ["O", 0.3575, 0.185, 0.6542], ["O", 0.3278, 0.968, 0.8454], ["Tm", 0.4804, 0.6652, 0.9307], ["O", 0.3505, 0.683, 0.6521], ["O", 0.8598, 0.9499, 0.7031], ["Tm", 0.7729, 0.0866, 0.8105], ["O", 0.5377, 0.9279, 0.8001], ["O", 0.9493, 0.0326, 0.8236], ["O", 0.3639, 0.2263, 0.8279]]}, "structure_after_r2scan": {"lattice_angstrom": [[9.228, 5.328, 0.0], [-9.228, 5.328, 0.0], [0.0, 0.0, 44.517]], "sites_fractional": [["Si", 0.0058, 0.5024, 0.6172], ["Si", 0.1705, 0.8346, 0.6177], ["Si", 0.0043, 0.0037, 0.6143], ["Si", 0.1693, 0.3323, 0.6149], ["Si", 0.34, 0.6712, 0.616], ["Si", 0.3391, 0.1697, 0.617], ["Si", 0.5025, 0.501, 0.6147], ["Si", 0.6691, 0.8336, 0.6135], ["Si", 0.5034, 0.0015, 0.6167], ["Si", 0.6711, 0.3374, 0.6156], ["Si", 0.8388, 0.6728, 0.6152], ["Si", 0.8322, 0.1638, 0.6172], ["C", 0.1702, 0.6684, 0.6025], ["C", 0.3363, 0.0013, 0.6031], ["C", 0.1726, 0.1685, 0.6011], ["C", 0.3355, 0.5014, 0.6017], ["C", 0.5036, 0.837, 0.6011], ["C", 0.5037, 0.335, 0.6016], ["C", 0.6697, 0.6667, 0.6008], ["C", 0.8359, 0.0019, 0.6011], ["C", 0.6693, 0.1689, 0.6024], ["C", 0.8389, 0.5039, 0.6026], ["C", 0.0051, 0.8362, 0.6017], ["C", 0.0003, 0.3328, 0.6031], ["Si", 0.167, 0.667, 0.5597], ["Si", 0.3336, 0.0, 0.5599], ["Si", 0.1683, 0.1669, 0.559], ["Si", 0.3335, 0.5002, 0.5592], ["Si", 0.5001, 0.8342, 0.559], ["Si", 0.5003, 0.3332, 0.5592], ["Si", 0.6671, 0.6662, 0.5587], ["Si", 0.8337, 0.0008, 0.5589], ["Si", 0.6671, 0.1667, 0.5595], ["Si", 0.8345, 0.5007, 0.5595], ["Si", 0.0011, 0.8337, 0.5592], ["Si", 0.9995, 0.3331, 0.5597], ["C", 0.1667, 0.5, 0.545], ["C", 0.3333, 0.8333, 0.545], ["C", 0.1667, 1.0, 0.545], ["C", 0.3333, 0.3333, 0.545], ["C", 0.5, 0.6667, 0.545], ["C", 0.5, 0.1667, 0.545], ["C", 0.6667, 0.5, 0.545], ["C", 0.8333, 0.8333, 0.545], ["C", 0.6667, 1.0, 0.545], ["C", 0.8333, 0.3333, 0.545], ["C", 0.0, 0.6667, 0.545], ["C", 0.0, 0.1667, 0.545], ["Si", 0.1667, 0.5, 0.5025], ["Si", 0.3333, 0.8333, 0.5025], ["Si", 0.1667, 1.0, 0.5025], ["Si", 0.3333, 0.3333, 0.5025], ["Si", 0.5, 0.6667, 0.5025], ["Si", 0.5, 0.1667, 0.5025], ["Si", 0.6667, 0.5, 0.5025], ["Si", 0.8333, 0.8333, 0.5025], ["Si", 0.6667, 1.0, 0.5025], ["Si", 0.8333, 0.3333, 0.5025], ["Si", 0.0, 0.6667, 0.5025], ["Si", 0.0, 0.1667, 0.5025], ["C", 0.1667, 0.6667, 0.4883], ["C", 0.3333, 0.0, 0.4883], ["C", 0.1667, 0.1667, 0.4883], ["C", 0.3333, 0.5, 0.4883], ["C", 0.5, 0.8333, 0.4883], ["C", 0.5, 0.3333, 0.4883], ["C", 0.6667, 0.6667, 0.4883], ["C", 0.8333, 0.0, 0.4883], ["C", 0.6667, 0.1667, 0.4883], ["C", 0.8333, 0.5, 0.4883], ["C", 0.0, 0.8333, 0.4883], ["C", 0.0, 0.3333, 0.4883], ["Si", 0.1667, 0.6667, 0.4459], ["Si", 0.3333, 0.0, 0.4459], ["Si", 0.1667, 0.1667, 0.4459], ["Si", 0.3333, 0.5, 0.4459], ["Si", 0.5, 0.8333, 0.4459], ["Si", 0.5, 0.3333, 0.4459], ["Si", 0.6667, 0.6667, 0.4459], ["Si", 0.8333, 0.0, 0.4459], ["Si", 0.6667, 0.1667, 0.4459], ["Si", 0.8333, 0.5, 0.4459], ["Si", 0.0, 0.8333, 0.4459], ["Si", 0.0, 0.3333, 0.4459], ["C", 1.0, 0.5, 0.4319], ["C", 0.1667, 0.8333, 0.4319], ["C", 0.0, 0.0, 0.4319], ["C", 0.1667, 0.3333, 0.4319], ["C", 0.3333, 0.6667, 0.4319], ["C", 0.3333, 0.1667, 0.4319], ["C", 0.5, 0.5, 0.4319], ["C", 0.6667, 0.8333, 0.4319], ["C", 0.5, 1.0, 0.4319], ["C", 0.6667, 0.3333, 0.4319], ["C", 0.8333, 0.6667, 0.4319], ["C", 0.8333, 0.1667, 0.4319], ["Si", 1.0, 0.5, 0.3894], ["Si", 0.1667, 0.8333, 0.3894], ["Si", 0.0, 0.0, 0.3894], ["Si", 0.1667, 0.3333, 0.3894], ["Si", 0.3333, 0.6667, 0.3894], ["Si", 0.3333, 0.1667, 0.3894], ["Si", 0.5, 0.5, 0.3894], ["Si", 0.6667, 0.8333, 0.3894], ["Si", 0.5, 1.0, 0.3894], ["Si", 0.6667, 0.3333, 0.3894], ["Si", 0.8333, 0.6667, 0.3894], ["Si", 0.8333, 0.1667, 0.3894], ["C", 0.1667, 0.6667, 0.3752], ["C", 0.3333, 0.0, 0.3752], ["C", 0.1667, 0.1667, 0.3752], ["C", 0.3333, 0.5, 0.3752], ["C", 0.5, 0.8333, 0.3752], ["C", 0.5, 0.3333, 0.3752], ["C", 0.6667, 0.6667, 0.3752], ["C", 0.8333, 0.0, 0.3752], ["C", 0.6667, 0.1667, 0.3752], ["C", 0.8333, 0.5, 0.3752], ["C", 0.0, 0.8333, 0.3752], ["C", 0.0, 0.3333, 0.3752], ["H", 0.1667, 0.6667, 0.3512], ["H", 0.3333, 0.0, 0.3512], ["H", 0.1667, 0.1667, 0.3512], ["H", 0.3333, 0.5, 0.3512], ["H", 0.5, 0.8333, 0.3512], ["H", 0.5, 0.3333, 0.3512], ["H", 0.6667, 0.6667, 0.3512], ["H", 0.8333, 0.0, 0.3512], ["H", 0.6667, 0.1667, 0.3512], ["H", 0.8333, 0.5, 0.3512], ["H", 0.0, 0.8333, 0.3512], ["H", 0.0, 0.3333, 0.3512], ["Si", 0.9961, 0.5004, 0.9994], ["Si", 0.1636, 0.833, 0.0007], ["Si", 0.9969, 0.999, 0.9988], ["Si", 0.1615, 0.3295, 0.001], ["Si", 0.3282, 0.6665, 0.999], ["Si", 0.3284, 0.1628, 0.0001], ["Si", 0.4924, 0.4946, 0.9992], ["Si", 0.6604, 0.8282, 0.999], ["Si", 0.4963, 0.9972, 1.0], ["Si", 0.6625, 0.3281, 0.0002], ["Si", 0.8292, 0.6636, 0.9998], ["Si", 0.8306, 0.1645, 0.9993], ["C", 0.1633, 0.6657, 0.0139], ["C", 0.3308, 0.9985, 0.0144], ["C", 0.163, 0.164, 0.0142], ["C", 0.3291, 0.4991, 0.0133], ["C", 0.4963, 0.8307, 0.0137], ["C", 0.4961, 0.3309, 0.0138], ["C", 0.6613, 0.6622, 0.013], ["C", 0.8289, 0.9965, 0.013], ["C", 0.6642, 0.1634, 0.0138], ["C", 0.8288, 0.4974, 0.0137], ["C", 0.9956, 0.8315, 0.0137], ["C", 0.9961, 0.3322, 0.0139], ["Si", 0.1662, 0.6664, 0.0563], ["Si", 0.333, 0.9998, 0.0566], ["Si", 0.1659, 0.1658, 0.0565], ["Si", 0.3328, 0.5002, 0.0562], ["Si", 0.4993, 0.8329, 0.0562], ["Si", 0.4993, 0.3331, 0.0563], ["Si", 0.6655, 0.6656, 0.0561], ["Si", 0.8324, 0.9992, 0.0559], ["Si", 0.6664, 0.1659, 0.0564], ["Si", 0.8325, 0.4995, 0.0563], ["Si", 0.9991, 0.833, 0.0563], ["Si", 0.999, 0.333, 0.0564], ["C", 0.1667, 0.5, 0.0706], ["C", 0.3333, 0.8333, 0.0706], ["C", 0.1667, 1.0, 0.0706], ["C", 0.3333, 0.3333, 0.0706], ["C", 0.5, 0.6667, 0.0706], ["C", 0.5, 0.1667, 0.0706], ["C", 0.6667, 0.5, 0.0706], ["C", 0.8333, 0.8333, 0.0706], ["C", 0.6667, 1.0, 0.0706], ["C", 0.8333, 0.3333, 0.0706], ["C", 0.0, 0.6667, 0.0706], ["C", 0.0, 0.1667, 0.0706], ["Si", 0.1667, 0.5, 0.1131], ["Si", 0.3333, 0.8333, 0.1131], ["Si", 0.1667, 1.0, 0.1131], ["Si", 0.3333, 0.3333, 0.1131], ["Si", 0.5, 0.6667, 0.1131], ["Si", 0.5, 0.1667, 0.1131], ["Si", 0.6667, 0.5, 0.1131], ["Si", 0.8333, 0.8333, 0.1131], ["Si", 0.6667, 1.0, 0.1131], ["Si", 0.8333, 0.3333, 0.1131], ["Si", 0.0, 0.6667, 0.1131], ["Si", 0.0, 0.1667, 0.1131], ["C", 0.1667, 0.6667, 0.1273], ["C", 0.3333, 0.0, 0.1273], ["C", 0.1667, 0.1667, 0.1273], ["C", 0.3333, 0.5, 0.1273], ["C", 0.5, 0.8333, 0.1273], ["C", 0.5, 0.3333, 0.1273], ["C", 0.6667, 0.6667, 0.1273], ["C", 0.8333, 0.0, 0.1273], ["C", 0.6667, 0.1667, 0.1273], ["C", 0.8333, 0.5, 0.1273], ["C", 0.0, 0.8333, 0.1273], ["C", 0.0, 0.3333, 0.1273], ["Si", 0.1667, 0.6667, 0.1697], ["Si", 0.3333, 0.0, 0.1697], ["Si", 0.1667, 0.1667, 0.1697], ["Si", 0.3333, 0.5, 0.1697], ["Si", 0.5, 0.8333, 0.1697], ["Si", 0.5, 0.3333, 0.1697], ["Si", 0.6667, 0.6667, 0.1697], ["Si", 0.8333, 0.0, 0.1697], ["Si", 0.6667, 0.1667, 0.1697], ["Si", 0.8333, 0.5, 0.1697], ["Si", 0.0, 0.8333, 0.1697], ["Si", 0.0, 0.3333, 0.1697], ["C", 1.0, 0.5, 0.1837], ["C", 0.1667, 0.8333, 0.1837], ["C", 0.0, 0.0, 0.1837], ["C", 0.1667, 0.3333, 0.1837], ["C", 0.3333, 0.6667, 0.1837], ["C", 0.3333, 0.1667, 0.1837], ["C", 0.5, 0.5, 0.1837], ["C", 0.6667, 0.8333, 0.1837], ["C", 0.5, 1.0, 0.1837], ["C", 0.6667, 0.3333, 0.1837], ["C", 0.8333, 0.6667, 0.1837], ["C", 0.8333, 0.1667, 0.1837], ["Si", 1.0, 0.5, 0.2262], ["Si", 0.1667, 0.8333, 0.2262], ["Si", 0.0, 0.0, 0.2262], ["Si", 0.1667, 0.3333, 0.2262], ["Si", 0.3333, 0.6667, 0.2262], ["Si", 0.3333, 0.1667, 0.2262], ["Si", 0.5, 0.5, 0.2262], ["Si", 0.6667, 0.8333, 0.2262], ["Si", 0.5, 1.0, 0.2262], ["Si", 0.6667, 0.3333, 0.2262], ["Si", 0.8333, 0.6667, 0.2262], ["Si", 0.8333, 0.1667, 0.2262], ["C", 0.1667, 0.6667, 0.2404], ["C", 0.3333, 0.0, 0.2404], ["C", 0.1667, 0.1667, 0.2404], ["C", 0.3333, 0.5, 0.2404], ["C", 0.5, 0.8333, 0.2404], ["C", 0.5, 0.3333, 0.2404], ["C", 0.6667, 0.6667, 0.2404], ["C", 0.8333, 0.0, 0.2404], ["C", 0.6667, 0.1667, 0.2404], ["C", 0.8333, 0.5, 0.2404], ["C", 0.0, 0.8333, 0.2404], ["C", 0.0, 0.3333, 0.2404], ["H", 0.1667, 0.6667, 0.2644], ["H", 0.3333, 0.0, 0.2644], ["H", 0.1667, 0.1667, 0.2644], ["H", 0.3333, 0.5, 0.2644], ["H", 0.5, 0.8333, 0.2644], ["H", 0.5, 0.3333, 0.2644], ["H", 0.6667, 0.6667, 0.2644], ["H", 0.8333, 0.0, 0.2644], ["H", 0.6667, 0.1667, 0.2644], ["H", 0.8333, 0.5, 0.2644], ["H", 0.0, 0.8333, 0.2644], ["H", 0.0, 0.3333, 0.2644], ["O", 0.6446, 0.1145, 0.8476], ["Tm", 0.7418, 0.7859, 0.7387], ["Tm", 0.0111, 0.3537, 0.9368], ["O", 0.3284, 0.1624, 0.9632], ["Tm", 0.8449, 0.5204, 0.6822], ["Mg", 0.4814, 0.9381, 0.8714], ["O", 0.9986, 0.998, 0.9621], ["Tm", 0.4558, 0.8474, 0.751], ["O", 0.1642, 0.8393, 0.9638], ["O", 0.7866, 0.0066, 0.7642], ["O", 0.7041, 0.6098, 0.7745], ["Tm", 0.0008, 0.1724, 0.682], ["O", 0.7929, 0.4838, 0.898], ["O", 0.8376, 0.167, 0.962], ["O", 0.1745, 0.1453, 0.8898], ["O", 0.8233, 0.1461, 0.6548], ["O", 0.1357, 0.8029, 0.9021], ["O", 0.4724, 0.2979, 0.9113], ["O", 0.0173, 0.6963, 0.7079], ["O", 0.6779, 0.3455, 0.6529], ["Tm", 0.644, 0.9456, 0.6835], ["O", 0.4805, 0.4861, 0.9613], ["O", 0.7052, 0.6043, 0.7087], ["Tm", 0.8786, 0.7917, 0.8052], ["O", 0.9752, 0.8789, 0.7596], ["O", 0.1772, 0.2383, 0.7678], ["O", 0.647, 0.6784, 0.8298], ["Tm", 0.9926, 0.8303, 0.9356], ["O", 0.7137, 0.4421, 0.836], ["Mg", 0.4916, 0.1598, 0.941], ["O", 0.149, 0.0997, 0.7094], ["O", 0.3287, 0.6759, 0.9618], ["Mg", 0.6615, 0.6687, 0.6716], ["O", 0.5774, 0.0536, 0.7182], ["O", 0.8279, 0.6617, 0.9624], ["O", 0.0091, 0.5079, 0.6549], ["O", 0.0178, 0.6985, 0.805], ["O", 0.5614, 0.7827, 0.7176], ["Tm", 0.4661, 0.0858, 0.8071], ["Tm", 0.0356, 0.8886, 0.6842], ["Tm", 0.5327, 0.1839, 0.6831], ["O", 0.3185, 0.7024, 0.8541], ["O", 0.2518, 0.7082, 0.7318], ["Tm", 0.7409, 0.9879, 0.9293], ["O", 0.6661, 0.8236, 0.6499], ["O", 0.6041, 0.5993, 0.9031], ["O", 0.1558, 0.3219, 0.964], ["O", 0.7391, 0.2431, 0.788], ["O", 0.4908, 0.9978, 0.963], ["O", 0.738, 0.3491, 0.7147], ["Tm", 0.3424, 0.3619, 0.6816], ["O", 0.1652, 0.8305, 0.6548], ["O", 0.0088, 0.0117, 0.6507], ["Tm", 0.6642, 0.4824, 0.9344], ["O", 0.5271, 0.8485, 0.9076], ["Tm", 0.6351, 0.4343, 0.7416], ["Tm", 0.1309, 0.7593, 0.8545], ["O", 0.8827, 0.2082, 0.8986], ["Tm", 0.0911, 0.74, 0.7559], ["Tm", 0.2993, 0.1449, 0.7478], ["O", 0.8397, 0.6835, 0.6529], ["Tm", 0.9691, 0.0084, 0.8715], ["Tm", 0.2004, 0.6461, 0.6845], ["Tm", 0.1897, 0.4784, 0.8627], ["Tm", 0.7788, 0.2052, 0.7425], ["O", 0.2421, 0.4702, 0.7037], ["O", 0.4489, 0.2908, 0.7143], ["Tm", 0.1623, 0.235, 0.8141], ["O", 0.5054, 0.5035, 0.652], ["O", 0.5137, 0.009, 0.6541], ["Tm", 0.4554, 0.6972, 0.8181], ["O", 0.0083, 0.5128, 0.8556], ["O", 0.2394, 0.4594, 0.909], ["O", 0.6488, 0.8181, 0.9619], ["O", 0.492, 0.2848, 0.7755], ["O", 0.9999, 0.3032, 0.8223], ["O", 0.9491, 0.8089, 0.8542], ["O", 0.3253, 0.4555, 0.8288], ["Tm", 0.7996, 0.325, 0.8712], ["O", 0.9776, 0.2442, 0.7261], ["Tm", 0.5371, 0.4414, 0.8119], ["Tm", 0.3178, 0.8416, 0.9323], ["Tm", 0.9178, 0.4545, 0.8072], ["Tm", 0.7459, 0.6221, 0.8691], ["Tm", 0.1892, 0.4715, 0.7486], ["O", 0.0121, 0.5014, 0.7638], ["Tm", 0.3641, 0.1462, 0.8746], ["O", 0.8513, 0.8884, 0.9073], ["O", 0.3825, 0.6304, 0.7742], ["O", 0.4341, 0.0351, 0.9044], ["Tm", 0.2818, 0.2846, 0.931], ["O", 0.6527, 0.3174, 0.9634], ["O", 0.3155, 0.9626, 0.767], ["Mg", 0.9901, 0.0765, 0.7446], ["O", 0.9943, 0.5017, 0.9629], ["O", 0.1674, 0.3194, 0.6517], ["O", 0.3569, 0.1847, 0.6542], ["O", 0.3307, 0.9629, 0.8451], ["Tm", 0.471, 0.6481, 0.9297], ["O", 0.3516, 0.6827, 0.6522], ["O", 0.8541, 0.9455, 0.7032], ["Tm", 0.7748, 0.0821, 0.8099], ["O", 0.5352, 0.9179, 0.7999], ["O", 0.946, 0.0239, 0.8227], ["O", 0.3664, 0.2226, 0.8286]]}, "definitions": "The barrier for holes is the channel's valence edge less the insulator's, and that for electrons is the insulator's conduction edge less the channel's. By our own rule, the glass's valence edge passes over one filled level for every 20 anions, which in oxides usually puts it 0.2 to 0.7 eV under the highest, and with nitrogen can put it further. Its conduction edge passes over up to as many empty levels that are spread over fewer than ten atoms.", "run_times": ["r²SCAN and HSE06 on the channel's crystal in our DFT code (8 atoms): 8 s on 16 vCPUs (Intel Xeon).", "melt, quench and vibrations of the glass with PET-MAD, 6 runs (98 atoms): 1,657 to 2,097 s each on 4 vCPUs (AMD EPYC).", "r²SCAN relaxation of the glass in our DFT code, 6 runs (98 atoms): 132 to 425 s each on 16 vCPUs (AMD EPYC, Intel Xeon).", "levels of the glass in our DFT code, once with HSE06 and twice with dielectric-dependent PBE0, 6 runs (98 atoms): 225 to 449 s each on 16 vCPUs (AMD EPYC, Intel Xeon).", "melt and quench of the insulator on the channel with PET-MAD, 10 runs (273 atoms): 746 to 1,688 s each on 16 vCPUs (AMD EPYC, Intel Xeon).", "r²SCAN relaxation of the stack in our DFT code, 10 runs (369 atoms): 211 to 372 s each on 16 vCPUs (AMD EPYC, Intel Xeon)."]}